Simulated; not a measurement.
{"formula": "BaGaAlTe4", "space_group": "P4/nbm", "property": "point defect", "of": {"defect": "Te on Al's site"}, "method": {"name": "HSE06 supercell at one k-point, with the atoms held where r²SCAN+rVV10 left them after a search in PBEsol, and corrected for its size", "program": "VASP 6.6.1, with our DFT code for the band gap and the permittivities, our DFT code for the step to the valence-band top, and pydefect 0.10.1 for the correction", "known_error": "This sort of defect wasn't checked systematically, but donors' levels deeper than 0.1 eV were 0.3 eV from measured ones on average, and anion vacancies' 0.5 eV. Any check of this hybrid's levels against measurement, here or in the notes, used r²SCAN's step from the supercell's highest filled level to the valence-band top. None was repeated with the hybrid's own step, which is used here. That step is calculated in our DFT code, and is taken to be the same in VASP."}, "notes": ["Charges from +3 to −1 were calculated, in a supercell of 56 atoms whose images lie 13.4 Å apart. There, at one mean-value k-point, away from Γ, VASP relaxed 17 defect structures with PBEsol, and then, with r²SCAN+rVV10, the best at each charge that the defect held. A relaxation stops, often at its first step in the second functional, once it is predicted to gain under 4 meV more in the first or 8 meV in the second, and that gain is counted. One that runs out of steps may have up to 50 meV left. The size correction (after Kumagai and Oba) uses a static permittivity of 9.3 to 11.8 by axis.", "Only the nearest neighbours are listed, so longer bonds may be left out.", "The remaining notes are on the crystal's structure and ground state.", "The gap in r²SCAN+rVV10 is typically 20 to 30% too narrow, by our tests.", "With spin–orbit coupling a gap in r²SCAN+rVV10 is usually too narrow, so it needn't be nearer the real one than the gap without."], "caution": "Some of these results are doubtful; see the notes after them.", "structure": {"origin_choice": 2, "cell": {"a": 8.511, "c": 6.724}, "sites": [["Ba", "2a", 0.25, 0.25, 0], ["Ga", "2c", 0.75, 0.25, 0], ["Al", "2d", 0.75, 0.25, 0.5], ["Te", "8m", 0.0812, 0.9188, 0.2525]], "relaxed_in": "r²SCAN+rVV10", "starting_structure": "a calculated one, made by putting other elements into a structure from the Materials Project or the Crystallography Open Database and relaxing it with the learned potential PET-OMat"}, "values": {"host_band_gap_eV": 1.67, "stable_charges": [1, 0, -1], "transition_levels": [{"charges": "+1/0", "above_valence_band_eV": 1.0, "below_conduction_band_eV": 0.66}, {"charges": "0/-1", "above_valence_band_eV": 1.3, "below_conduction_band_eV": 0.37}]}, "ground_state": {"method": "r²SCAN+rVV10", "program": "our DFT code", "energy_above_hull_meV_per_atom": 0, "magnetic_order": "none"}, "notes_on_the_results": {"notes": ["VASP then ran HSE06 on five of the defect's structures and on the perfect cell, with the atoms held. Those are the states that were stable in r²SCAN or might become so, and the hybrid hasn't tested any other charge. The valence-band top is the perfect cell's highest level, moved by HSE06's own step from its k-point to the true top, and the gap of 1.7 eV is HSE06's by our DFT code. These values leave out spin–orbit coupling, which narrows the ground state's gap by 0.25 eV. The step from the perfect cell's highest filled level to the valence-band top is 0.20 eV, by two HSE06 runs in our DFT code on r²SCAN+rVV10's structures: the perfect supercell at its one k-point, and the crystal's own cell on a k-mesh. Having only one k-point shifts that level, usually downwards through the exact exchange, and counting the step from it cancels that error.", "As the Fermi level rises through the gap, the defect's charge goes from +1 to 0, then −1. (+1/0) lies 1.00 eV above the valence-band top and 0.66 eV below the conduction-band bottom. (0/−1) lies 1.30 eV above the valence-band top and 0.37 eV below the conduction-band bottom.", "Counting from the valence-band top, the study from r²SCAN+rVV10's energies, in the same gap, has (+1/0) at 0.95 eV; (0/−1) unsettled at 1.47 eV. That study's energy at a charge of 0 isn't plain r²SCAN's, whose self-interaction tends to spread a carrier. The trapped electron's energy is taken from its orbital, as calculated in the same structure without that carrier. Not all of that study's levels are settled.", "At a charge of +1, it has 4 Te at 2.89 Å and 2 Ga at 3.50 Å, where Al had 4 Te at 2.63 Å and 2 Ga at 3.36 Å. At a charge of 0, with one unpaired electron and 79% of the atoms' spin on two Te, it has 4 Te at 2.85 to 3.25 Å and 1 Ga at 3.34 Å, where Al had 4 Te at 2.63 Å and 1 Ga at 3.36 Å, and lies 0.5 Å off the site. At a charge of −1, it has 3 Te at 2.80 to 2.90 Å and 1 Ga at 3.26 Å, where Al had 4 Te at 2.63 Å and 1 Ga at 3.36 Å (of which 1 Te is now 3.65 Å away), and lies 0.8 Å off the site.", "With self-interaction taken out, the study in r²SCAN traps an electron 0.72 eV from the conduction-band bottom, at a charge of 0. Methods can differ by half an eV or more on such a carrier, even on one structure."]}, "run_times": {"this_property": ["Our DFT code, r²SCAN single point, 2 runs (14 atoms): 13 s (24 k-points) and 21 s (72 k-points) on 4 vCPUs (AMD EPYC).", "Our DFT code, r²SCAN single point with band energies (14 atoms, 24 k-points, bands at 34 k-points): 16 s on 16 vCPUs (AMD EPYC).", "Our DFT code, r²SCAN single point with band energies, 2 runs (14 atoms, 24 k-points): 19 s (bands at 11 k-points) and 19 s (bands at 8 k-points) on 4 vCPUs (AMD EPYC).", "Our DFT code, HSE06 single point with band energies (14 atoms, 36 k-points, bands at 1 k-point): 3.0 min on 16 vCPUs (AMD EPYC).", "Our DFT code, r²SCAN single point with band energies (14 atoms, 54 k-points, bands at 4 k-points): 16 s on 4 vCPUs (AMD EPYC).", "Our DFT code, r²SCAN DFPT Γ-point phonons, permittivity and Born charges with their ground state (14 atoms, 54 k-points, further k-points of its own for the field's response): 78 s on 16 vCPUs (AMD EPYC).", "pydefect, finite-size charge corrections, 27 runs: 2 to 4 s each on 4 vCPUs, summing to 62 s.", "Our DFT code, HSE06 single point of the perfect supercell for the step to the valence-band top (56 atoms, 1 k-point): 42 s on 16 vCPUs (Intel Xeon).", "Our DFT code, HSE06 single point with band edges for the step to the valence-band top (14 atoms, 36 k-points): 47 s on 16 vCPUs (Intel Xeon).", "Its runs, timed or not, include those on the perfect crystal, and the semilocal search for the defect's structures."]}}